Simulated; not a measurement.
{"formula": "Sc2Fe3Al", "space_group": "R-3m", "property": "electric field gradients and quadrupole couplings", "method": {"name": "r²SCAN", "program": "dft", "known_error": "In our tests on 74 crystals, none a known magnet or with a U, 83 quadrupole couplings lay typically 10% from the measured ones, but small ones can be far off, and in four salts with nearly degenerate d orbitals Fe's Mössbauer splittings were mostly 1.6 to 3 times too large."}, "notes": ["The gradients are for atoms at rest. Vzz is the tensor's principal value of largest size. A coupling is the size of eQVzz/h, for the isotope's tabulated quadrupole moment Q (Stone, IAEA, INDC(NDS)-0833, 2021).", "The gradients are those of the magnetic state, whose order, uneven filling of the orbitals or slight distortion can give a site a gradient or an asymmetry that the structure's symmetry forbids. Where it makes a site's atoms differ, the largest is given. An NQR line leaves out the hyperfine field of that order, which would split it.", "The remaining notes are on the crystal's structure and ground state.", "r²SCAN puts the magnetic metals Cr, Fe and Co too low in energy beside many of their compounds, so one that has been made can seem unstable, most of all where that element is among its competing phases.", "r²SCAN can give a metal moments that are too large, or that the real one lacks, and can choose the wrong order."], "caution": "Some of these results are doubtful; see the notes after them.", "structure": {"cell": {"a": 5.064, "c": 12.423}, "sites": [["Sc", "6c", 0, 0, 0.3783], ["Fe", "9d", 0.5, 0, 0.5], ["Al", "3a", 0, 0, 0]], "relaxed_in": "r²SCAN", "starting_structure": "a guess, made by putting other elements into a known structure and scaling its cell"}, "values": {"sites": {"Sc": {"Vzz_1e21_V_per_m2": 0.14, "asymmetry": 0.0, "isotope": "45Sc", "quadrupole_coupling_size_MHz": 0.742, "highest_NQR_line_MHz": 0.159}, "Fe": {"Vzz_1e21_V_per_m2": -6.13, "asymmetry": 0.32}, "Al": {"Vzz_1e21_V_per_m2": -1.56, "asymmetry": 0.0, "Vzz_axis": "along c", "isotope": "27Al", "quadrupole_coupling_size_MHz": 5.54, "highest_NQR_line_MHz": 1.66}}}, "ground_state": {"method": "r²SCAN", "program": "dft", "energy_above_hull_meV_per_atom": 14, "magnetic_order": "antiferromagnetic"}, "notes_on_the_results": {"notes": ["By Löwdin's projections, Al's p orbital along the axis of Vzz holds 0.99 electrons, and the two across it 0.97 each on average. These counts move charge from anions to cations, so they compare only between sites with like neighbours, and to about 0.03 electron. In our tests an imbalance of under 0.2 electron followed the gradient poorly.", "At Sc and Fe, a coarser mesh of k-points may change the gradient by up to a quarter, or by 0.04 × 10²¹ V/m² where it is small."]}, "run_times": {"this_property": ["r²SCAN single point with electric field gradients, 2 runs (12 atoms, spin-polarised): 8 s (500 k-points) and 34 s (1,323 k-points) on 16 vCPUs.", "r²SCAN single point (12 atoms, 500 k-points, spin-polarised): 11 s on 16 vCPUs (AMD EPYC).", "Together these used 14 vCPU-minutes."]}}